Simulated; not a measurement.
{"formula": "YRh4Si2", "space_group": "Pnma", "property": "surface energy and work function", "of": {"face": "(1 0 0)", "termination": "Rh, with Y at 0.62 Å beneath it as cut"}, "method": {"name": "r²SCAN on a slab", "program": "dft", "known_error": "In our r²SCAN tests, work functions were 0.2 eV too low on average and up to 0.7 (37 faces of 16 crystals), and five elements' mean surface energies within 21% of measurement; compounds' are untested."}, "notes": ["The surface stress is rough: in our test on one face of a metal, it went from 0.8 to 1.9 N/m with the mesh and the thickness.", "The cut breaks 27.1 Y–Rh (2.76 to 3.13 Å), 10.8 Rh–Rh (2.89 Å) and 10.8 Rh–Si (2.44 to 2.46 Å) bonds per nm², for the two new faces together.", "The slab is bare and stoichiometric. A learned potential (PET-OMat) chose its cut and starting positions, from which r²SCAN relaxed it. A reconstruction may have been missed, and no other thickness was tried."], "structure": {"cell": {"a": 11.206, "b": 4.091, "c": 9.035}, "sites": [["Y", "4c", 0.1757, 0.25, 0.1492], ["Rh", "4c", -0.0002, 0.25, 0.8852], ["Rh", "4c", 0.1544, 0.25, 0.4933], ["Rh", "4c", 0.2308, 0.25, 0.8185], ["Rh", "4c", 0.4411, 0.25, 0.1734], ["Si", "4c", 0.3637, 0.25, 0.412], ["Si", "4c", 0.442, 0.25, 0.8841]], "relaxed_in": "r²SCAN", "starting_structure": "a calculated one from the Materials Cloud three-dimensional crystals database, as copied in the data set Massive Atomic Diversity", "slab": {"atoms": 28, "thickness_A": 11.2, "surface_cell": {"a": 4.09, "b": 9.03, "gamma": 90.0}}}, "values": {"surface_energy_J_per_m2": 2.07, "work_function_eV": 3.49, "tensile_surface_stress_averaged_over_directions_N_per_m": 3.0, "outer_atoms_move_out_from_slab_middle_A": {"Rh": -0.06}}, "ground_state": {"method": "r²SCAN", "program": "dft", "energy_above_hull_meV_per_atom": 8, "magnetic_order": "none"}, "run_times": {"this_property": ["The learned potential PET-OMat, first guess at the structure, which DFT may not use (28 atoms): 11 s on 4 vCPUs (AMD EPYC).", "The learned potential PET-OMat, screening and relaxations of candidate slabs, 5 runs: from 48 s (at most 112 atoms, 1 face) to 5.1 min (at most 112 atoms, 12 faces) on 16 vCPUs (AMD EPYC), summing to 12 min.", "r²SCAN relaxation in a fixed cell, 4 runs (cell with vacuum): from 38 s (28 atoms, 36 k-points, 6 steps) to 3.1 min (56 atoms, 36 k-points, 5 steps) on 16 vCPUs, summing to 5.7 min.", "r²SCAN single point, 7 runs: from 56 s (28 atoms, 84 k-points, cell with vacuum) to 2.1 min (56 atoms, 70 k-points, cell with vacuum) on 16 vCPUs, summing to 10 min.", "Together these used 7.4 vCPU-hours.", "These runs were for 4 cuts of its faces together."]}}